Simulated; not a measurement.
{"formula": "FrLiSnF6", "space_group": "P312", "property": "electric field gradients and quadrupole couplings", "method": {"name": "r²SCAN", "program": "dft", "known_error": "In our tests on 74 crystals, 83 quadrupole couplings of various elements lay typically 10% from the measured ones, and within 25% four times in five, though small ones can be far off."}, "notes": ["The gradients are for atoms at rest. Vzz is the tensor's principal value of largest size. A coupling is the size of eQVzz/h, for the isotope's tabulated quadrupole moment Q (Stone, IAEA, INDC(NDS)-0833, 2021).", "Spin–orbit coupling is left out, which can move the gradients at and beside Sn. In our tests it moved some heavy elements' by next to nothing, and Bi's in Bi₂Se₃ by over half.", "We haven't compared a gradient at Fr with measurement, so the known error doesn't cover it.", "The remaining notes are on the crystal's structure and ground state.", "Nearly all the compounds of Fr from which the hull is built are copies of like elements' compounds, so a missing competing phase is likelier than usual.", "The gap of a halide in r²SCAN is typically 25 to 35% too narrow, by our tests.", "With spin–orbit coupling a gap in r²SCAN is usually too narrow, so it needn't be nearer the real one than the gap without."], "structure": {"cell": {"a": 5.381, "c": 6.751}, "sites": [["Fr", "1a", 0, 0, 0], ["Li", "1d", "1/3", "2/3", 0.5], ["Sn", "1f", "2/3", "1/3", 0.5], ["F", "6l", 0.3888, 0.0107, 0.6661]], "relaxed_in": "r²SCAN", "starting_structure": "a guess, made by putting other elements into another crystal's structure, with its cell estimated from like compounds, by learned potentials and a fit to DFT's volumes"}, "values": {"sites": {"Fr": {"Vzz_1e21_V_per_m2": -29.2, "asymmetry": 0.0}, "Li": {"Vzz_1e21_V_per_m2": -0.03, "asymmetry": 0.0, "Vzz_axis": "along c", "isotope": "7Li", "quadrupole_coupling_size_MHz": 0.029, "highest_NQR_line_MHz": 0.015}, "Sn": {"Vzz_1e21_V_per_m2": 1.01, "asymmetry": 0.0}, "F": {"Vzz_1e21_V_per_m2": 10.4, "asymmetry": 0.12}}}, "ground_state": {"method": "r²SCAN", "program": "dft", "energy_above_hull_meV_per_atom": 30, "magnetic_order": "none"}, "run_times": {"this_property": ["r²SCAN single point with electric field gradients (9 atoms, 294 k-points): 26 s on 4 vCPUs (Intel Xeon)."]}}